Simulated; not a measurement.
{"formula": "W3O6(P2O7)", "space_group": "P2_1/m", "property": "electric field gradients and quadrupole couplings", "method": {"name": "r²SCAN+U (U = 3 eV on W)", "program": "dft", "known_error": "In our tests on 74 crystals, none a known magnet or with a U, 83 quadrupole couplings lay typically 10% from the measured ones, but small ones can be far off, and in four salts with nearly degenerate d orbitals Fe's Mössbauer splittings were mostly 1.6 to 3 times too large."}, "notes": ["The gradients are for atoms at rest. Vzz is the tensor's principal value of largest size. A coupling is the size of eQVzz/h, for the isotope's tabulated quadrupole moment Q (Stone, IAEA, INDC(NDS)-0833, 2021). A site's number counts its element's sites in the structure's order.", "Spin–orbit coupling is left out, which can move the gradients at and beside W. In our tests it moved some heavy elements' by next to nothing, and Bi's in Bi₂Se₃ by over half.", "We haven't compared a gradient at W1, W2, W3, W4, W5 and W6 with measurement, so the known error doesn't cover it.", "The remaining notes are on the crystal's structure and ground state.", "r²SCAN+U can choose the wrong magnetic order, or give one to a crystal that really has none.", "With a U, an order of the d orbitals can distort a crystal far more than it really does."], "caution": "Some of these results are doubtful; see the notes after them.", "structure": {"cell": {"a": 12.047, "b": 5.342, "c": 15.583, "beta": 90.1}, "sites": [["W", "2e", 0.0843, 0.25, 0.3661], ["W", "2e", 0.131, 0.25, 0.6041], ["W", "2e", 0.2013, 0.25, 0.8389], ["W", "2e", 0.585, 0.25, 0.1405], ["W", "2e", 0.6279, 0.25, 0.9009], ["W", "2e", 0.7023, 0.25, 0.6617], ["P", "2e", 0.2024, 0.25, 0.0635], ["P", "2e", 0.4815, 0.25, 0.3521], ["P", "2e", 0.7014, 0.25, 0.4378], ["P", "2e", 0.9836, 0.25, 0.1532], ["O", "2e", 0.0423, 0.25, 0.2391], ["O", "2e", 0.0727, 0.25, 0.0783], ["O", "2e", 0.1264, 0.25, 0.4821], ["O", "2e", 0.1574, 0.25, 0.7264], ["O", "2e", 0.2164, 0.25, 0.9675], ["O", "2e", 0.5431, 0.25, 0.2688], ["O", "2e", 0.5706, 0.25, 0.4283], ["O", "2e", 0.6265, 0.25, 0.0164], ["O", "2e", 0.6613, 0.25, 0.7709], ["O", "2e", 0.7235, 0.25, 0.5328], ["O", "4f", 0.0255, 0.0008, 0.6132], ["O", "4f", 0.082, 0.5132, 0.8622], ["O", "4f", 0.1938, 0.5017, 0.3345], ["O", "4f", 0.2475, 0.0126, 0.1038], ["O", "4f", 0.2548, 0.5129, 0.6038], ["O", "4f", 0.3032, 0.0039, 0.8336], ["O", "4f", 0.4145, 0.0134, 0.3673], ["O", "4f", 0.4733, 0.5037, 0.1159]], "relaxed_in": "r²SCAN+U (U = 3 eV on W)", "starting_structure": "a measured one from the Crystallography Open Database"}, "values": {"sites": {"W1": {"Vzz_1e21_V_per_m2": 16.4, "asymmetry": 0.23}, "W2": {"Vzz_1e21_V_per_m2": -14.6, "asymmetry": 0.3}, "W3": {"Vzz_1e21_V_per_m2": 12.7, "asymmetry": 0.17}, "W4": {"Vzz_1e21_V_per_m2": 9.27, "asymmetry": 0.65}, "W5": {"Vzz_1e21_V_per_m2": 8.25, "asymmetry": 0.99}, "W6": {"Vzz_1e21_V_per_m2": -14.3, "asymmetry": 0.99}, "P1": {"Vzz_1e21_V_per_m2": 4.07, "asymmetry": 0.35}, "P2": {"Vzz_1e21_V_per_m2": 4.19, "asymmetry": 0.15}, "P3": {"Vzz_1e21_V_per_m2": 3.78, "asymmetry": 0.2}, "P4": {"Vzz_1e21_V_per_m2": 3.99, "asymmetry": 0.23}, "O1": {"Vzz_1e21_V_per_m2": 11.2, "asymmetry": 0.13, "Vzz_axis": "towards a neighbouring P", "isotope": "17O", "quadrupole_coupling_size_MHz": 6.91, "highest_NQR_line_MHz": 2.07}, "O2": {"Vzz_1e21_V_per_m2": 14.4, "asymmetry": 0.35, "Vzz_axis": "at 20° to its shortest bond (to P)", "isotope": "17O", "quadrupole_coupling_size_MHz": 8.93, "highest_NQR_line_MHz": 2.62}, "O3": {"Vzz_1e21_V_per_m2": 3.08, "asymmetry": 0.23, "Vzz_axis": "towards a neighbouring W", "isotope": "17O", "quadrupole_coupling_size_MHz": 1.91, "highest_NQR_line_MHz": 0.566}, "O4": {"Vzz_1e21_V_per_m2": 4.48, "asymmetry": 0.0, "Vzz_axis": "towards a neighbouring W", "isotope": "17O", "quadrupole_coupling_size_MHz": 2.78, "highest_NQR_line_MHz": 0.833}, "O5": {"Vzz_1e21_V_per_m2": 11.1, "asymmetry": 0.11, "Vzz_axis": "along c (towards a neighbouring P)", "isotope": "17O", "quadrupole_coupling_size_MHz": 6.9, "highest_NQR_line_MHz": 2.07}, "O6": {"Vzz_1e21_V_per_m2": 11.0, "asymmetry": 0.13, "Vzz_axis": "towards a neighbouring P", "isotope": "17O", "quadrupole_coupling_size_MHz": 6.83, "highest_NQR_line_MHz": 2.04}, "O7": {"Vzz_1e21_V_per_m2": 14.3, "asymmetry": 0.35, "isotope": "17O", "quadrupole_coupling_size_MHz": 8.84, "highest_NQR_line_MHz": 2.59}, "O8": {"Vzz_1e21_V_per_m2": 3.73, "asymmetry": 0.12, "Vzz_axis": "towards a neighbouring W", "isotope": "17O", "quadrupole_coupling_size_MHz": 2.31, "highest_NQR_line_MHz": 0.69}, "O9": {"Vzz_1e21_V_per_m2": 3.02, "asymmetry": 0.08, "Vzz_axis": "along c", "isotope": "17O", "quadrupole_coupling_size_MHz": 1.87, "highest_NQR_line_MHz": 0.56}, "O10": {"Vzz_1e21_V_per_m2": 10.6, "asymmetry": 0.15, "Vzz_axis": "towards a neighbouring P", "isotope": "17O", "quadrupole_coupling_size_MHz": 6.58, "highest_NQR_line_MHz": 1.97}, "O11": {"Vzz_1e21_V_per_m2": 3.35, "asymmetry": 0.26, "Vzz_axis": "towards a neighbouring W", "isotope": "17O", "quadrupole_coupling_size_MHz": 2.08, "highest_NQR_line_MHz": 0.614}, "O12": {"Vzz_1e21_V_per_m2": 11.0, "asymmetry": 0.1, "Vzz_axis": "towards a neighbouring P", "isotope": "17O", "quadrupole_coupling_size_MHz": 6.81, "highest_NQR_line_MHz": 2.04}, "O13": {"Vzz_1e21_V_per_m2": 4.0, "asymmetry": 0.28, "Vzz_axis": "towards a neighbouring W", "isotope": "17O", "quadrupole_coupling_size_MHz": 2.48, "highest_NQR_line_MHz": 0.732}, "O14": {"Vzz_1e21_V_per_m2": 10.6, "asymmetry": 0.17, "Vzz_axis": "towards a neighbouring P", "isotope": "17O", "quadrupole_coupling_size_MHz": 6.54, "highest_NQR_line_MHz": 1.95}, "O15": {"Vzz_1e21_V_per_m2": 10.5, "asymmetry": 0.16, "Vzz_axis": "towards a neighbouring P", "isotope": "17O", "quadrupole_coupling_size_MHz": 6.53, "highest_NQR_line_MHz": 1.95}, "O16": {"Vzz_1e21_V_per_m2": 2.6, "asymmetry": 0.6, "Vzz_axis": "towards a neighbouring W", "isotope": "17O", "quadrupole_coupling_size_MHz": 1.61, "highest_NQR_line_MHz": 0.454}, "O17": {"Vzz_1e21_V_per_m2": 11.3, "asymmetry": 0.12, "Vzz_axis": "towards a neighbouring P", "isotope": "17O", "quadrupole_coupling_size_MHz": 7.01, "highest_NQR_line_MHz": 2.1}, "O18": {"Vzz_1e21_V_per_m2": 3.07, "asymmetry": 0.18, "Vzz_axis": "towards a neighbouring W", "isotope": "17O", "quadrupole_coupling_size_MHz": 1.9, "highest_NQR_line_MHz": 0.567}}}, "ground_state": {"method": "r²SCAN+U", "program": "dft", "energy_above_hull_meV_per_atom": 11, "magnetic_order": "ferrimagnetic", "kind_of_order_is_decided_in_this_method": false}, "notes_on_the_results": {"notes": ["By Löwdin's projections, O17's p orbital along the axis of Vzz holds 1.54 electrons, and the two across it 1.79 each on average; O2's p orbital along the axis of Vzz holds 1.48 electrons, and the two across it 1.82 each on average; O7's p orbital along the axis of Vzz holds 1.48 electrons, and the two across it 1.81 each on average. These counts move charge from anions to cations, so they compare only between sites with like neighbours, and to about 0.03 electron. In our tests such counts followed large changes of a gradient, but not always those of about 10%.", "At W1, W2, W3, W4, W5, W6, P1, P2, P3 and P4, a coarser mesh of k-points may change the gradient by up to a quarter, or by 0.04 × 10²¹ V/m² where it is small.", "The gradients are those of the magnetic state, whose order, uneven filling of the orbitals or slight distortion can give a site a gradient or an asymmetry that the structure's symmetry forbids. Where it makes a site's atoms differ, the largest is given. Vzz runs from +2.84 to +3.08 at O3, from +3.58 to +3.73 at O8, from +2.85 to +3.02 at O9, from +2.72 to +3.35 at O11, from +3.79 to +4.00 at O13, from +2.46 to +2.60 at O16, from +2.97 to +3.07 at O18, from +14.7 to +16.4 at W1, from −14.6 to −12.0 at W2, from +11.7 to +12.7 at W3, from −5.75 to +9.27 at W4, from +7.48 to +8.25 at W5 and from −14.3 to +14.2 at W6. An NQR line leaves out the hyperfine field of that order, which would split it.", "Where the asymmetry is near 1, Vzz's sign and axis say little.", "The remaining notes are on the crystal's structure and ground state.", "The crystal's relaxation began in space group Pnma with 72 atoms in the primitive cell, and didn't keep that symmetry.", "The magnetic order is undecided, since the lowest states are too close to rank with confidence.", "Against the structure on which the magnetic orders were first compared, the lowest one's relaxation shifts atoms by up to 0.14 Å.", "The electrons with a U may settle in several states, and this is the lowest that a search found in this cell.", "The ground state's Fermi level lies about 1.5 eV above a gap of about 1.0 eV, with 8 electrons between them for every 72 atoms.", "The crystal comes out as a metal with its U, which suits insulators: a U favours moments, and an order of charges or orbitals that would open a gap can be missed.", "The ground state leaves out spin–orbit coupling, which is strong on W, and can change or remove the moments, and with them the order and any gap."]}, "run_times": {"this_property": ["r²SCAN+U single point with electric field gradients, 2 runs (72 atoms, spin-polarised): 7.7 min (60 k-points) and 40 min (120 k-points) on 16 vCPUs (AMD EPYC).", "r²SCAN+U single point (72 atoms, 96 k-points, spin-polarised): 24 min on 16 vCPUs (AMD EPYC).", "Together these used 19 vCPU-hours."]}}